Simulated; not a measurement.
{"formula": "Sr2LaAu3", "space_group": "Cmmm", "property": "plasma frequency and Fermi velocity", "method": {"name": "r²SCAN", "program": "The DFT code and BoltzTraP2 26.3.1", "known_error": "In our tests on 28 metals, its plasma frequencies missed the measured ones by 13% in the median and were mostly too high, most of all in the magnets Fe and FeSn, at 1.7 and 2.6 times the measured."}, "notes": ["BoltzTraP2 interpolated the bands from 5484 irreducible k-points. The sums over the Fermi surface are at 300 K, without spin–orbit coupling. The plasma frequency is Drude's, unscreened. All electrons are taken to have one mean free path λ, which isn't calculated. Correlations that make electrons heavier are left out."], "structure": {"cell": {"a": 5.362, "b": 16.165, "c": 7.606}, "sites": [["Sr", "2a", 0, 0, 0], ["Sr", "2d", 0, 0, 0.5], ["Sr", "4i", 0, 0.333, 0], ["La", "4j", 0, 0.3369, 0.5], ["Au", "4l", 0, 0.5, 0.2563], ["Au", "8n", 0, 0.1737, 0.2738]], "relaxed_in": "r²SCAN", "starting_structure": "a calculated one from the Alexandria database"}, "values": {"plasma_frequency_eV": 4.02, "rms_fermi_velocity_1e5_m_per_s": 4.89, "resistivity_times_mean_free_path_1e-16_ohm_m2": 16.2, "lowest_plasma_frequency_eV": 3.44, "highest_plasma_frequency_eV": 4.3, "resistivity_times_mean_free_path_along_best_axis_1e-16_ohm_m2": 14.2, "resistivity_times_mean_free_path_along_worst_axis_1e-16_ohm_m2": 21.6}, "ground_state": {"method": "r²SCAN", "program": "dft", "energy_above_hull_meV_per_atom": 44, "magnetic_order": "none"}, "notes_on_the_results": {"notes": ["The plasma frequency is 4.30 eV along a, 4.27 along c and 3.44 along b, with a root mean square of 4.02. On their own k-mesh, these sums have 0.71 states per eV and atom at the Fermi level.", "The resistivity times λ is 14.2 × 10⁻¹⁶ Ω m² along a, 14.5 along c and 21.6 along b, with a harmonic mean of 16.2."]}, "run_times": {"this_property": ["r²SCAN single point with band energies, 17 runs (12 atoms, 144 k-points): from 16 s (bands at 50 k-points) to 64 s (bands at 914 k-points) on 16 vCPUs (AMD EPYC), summing to 11 min.", "BoltzTraP2, band interpolation and Boltzmann transport, 5 runs (12 atoms, 7 bands): from 3 s (50 irreducible k-points) to 20 s (1,881 irreducible k-points) on 4 vCPUs (Intel Xeon), summing to 41 s.", "BoltzTraP2, band interpolation and Boltzmann transport (12 atoms, 7 bands, 5,484 irreducible k-points): 1.7 min on 32 vCPUs (AMD EPYC).", "Together these used 3.9 vCPU-hours."]}}